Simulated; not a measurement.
{"formula": "AuAl", "space_group": "P2_1/m", "property": "orbital make-up of the electronic states", "method": {"name": "r²SCAN, with Löwdin's projections of the states", "program": "our DFT code", "known_error": "In our tests on 61 crystals, our DFT code and VASP agreed within 0.05 eV on a centre and 1 point on a share nine times in ten, but another choice of orbitals often changes a share by 10 to 60% of itself, and typically moves a centre by 0.1 eV, or by 0.3 for an early metal's d and 0.7 for a metal's p."}, "notes": ["Our DFT code projects the states on free atoms' orbitals, made orthogonal by Löwdin's method, and our own script averages over energy, so counts and shares are approximate.", "A shell's centre is the mean energy of the middle 80% of its filled states, over all its element's atoms, and its marks are the means around their 10% and 90% points. Its count includes its share of the bonds, so a formally empty shell has one too.", "Energies are from the Fermi level, and states are counted down to −12 eV, or −17 for Al 3p. A shell may have gaps between its marks, so its centre is a mean and needn't be a level. Weight in a distant band can pull a mark far out, and the centre too.", "Densities of states are of both spins, and are converged to about 5%, except beside narrow peaks and in dips. Those at the Fermi level are averaged over about 0.1 eV, so beside a steep edge they take in its tail.", "The rest of the states lies in shells that aren't named, such as most elements' outer s, or in no orbital, as between the atoms. Most metals' empty p shells aren't projected on, so their neighbours' counts and shares take in part of that weight.", "These states are calculated without spin–orbit coupling, which would split Au 5d."], "structure": {"cell": {"a": 6.339, "b": 3.378, "c": 6.403, "beta": 92.9}, "sites": [["Au", "2e", 0.1879, 0.25, 0.5068], ["Au", "2e", 0.3084, 0.25, 0.9769], ["Al", "2e", 0.5475, 0.25, 0.3212], ["Al", "2e", 0.9193, 0.25, 0.8196]], "relaxed_in": "r²SCAN", "starting_structure": "a calculated one from the Materials Project"}, "values": {"filled_shells": {"Au 5d": {"electrons_per_atom": 9.6, "centre_eV": -5.81, "lower_mark_eV": -7.3, "upper_mark_eV": -4.2}, "Al 3p": {"electrons_per_atom": 2.3, "centre_eV": -4.38, "lower_mark_eV": -8.6, "upper_mark_eV": -0.8}}, "states_at_the_fermi_level_per_eV_per_atom": 0.21, "mean_states_per_eV_per_atom_in_ranges_from_the_fermi_level": {"−1.5 to 0 eV": 0.27, "−0.3 to 0 eV": 0.23, "0 to 0.3 eV": 0.21, "0 to 1.5 eV": 0.21}, "shares_at_the_fermi_level_percent": {"Al 3p": 51, "Au 5d": 12, "the rest": 37}, "states_at_the_fermi_level_per_eV_per_atom_of_its_element": {"Au 5d": 0.05, "Al 3p": 0.22}}, "ground_state": {"method": "r²SCAN", "program": "our DFT code", "energy_above_hull_meV_per_atom": 0, "magnetic_order": "none"}, "notes_on_the_results": {"notes": ["Within 1.5 eV of the Fermi level the density of states, per eV and atom and averaged over about 0.1 eV, is highest (0.35) at the lower end of that range. Within 1.5 eV of the Fermi level it is lowest (0.18) at +0.65 eV."]}, "run_times": {"this_property": ["Our DFT code, r²SCAN single point with density of states (8 atoms, 396 k-points, 2,299-point k-mesh for the density of states): 17 s on 16 vCPUs (AMD EPYC)."]}}